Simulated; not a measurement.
{"formula": "Ca4PdN2", "space_group": "Cmcm", "property": "orbital make-up of the electronic states", "method": {"name": "r²SCAN, with Löwdin's projections of the states", "program": "our DFT code", "known_error": "In our tests on 61 crystals, our DFT code and VASP agreed within 0.05 eV on a centre and 1 point on a share nine times in ten, but another choice of orbitals often changes a share by 10 to 60% of itself, and typically moves a centre by 0.1 eV, or by 0.3 for an early metal's d and 0.7 for a metal's p."}, "notes": ["Our DFT code projects the states on free atoms' orbitals, made orthogonal by Löwdin's method, and our own script averages over energy, so counts and shares are approximate.", "A shell's centre is the mean energy of the middle 80% of its filled states, over all its element's atoms, and its marks are the means around their 10% and 90% points. Its count includes its share of the bonds, so a formally empty shell has one too.", "What a shell has below the lowest energy that is counted, as in the 2s bands of N, O and F, is left out, so its count can be short.", "Energies are from the valence-band top, and states are counted down to −12 eV. A shell may have gaps between its marks, so its centre is a mean and needn't be a level. Weight in a distant band can pull a mark far out, and the centre too.", "The shares of the highest filled and the lowest empty state are means over any states that are degenerate with them. Those within 0.3 eV can differ, since a flatter band nearby can outweigh that state.", "The empty d shell of Ca is projected on for the shares, and not for the counts.", "The d shell of Ca is wide enough to take in part of the neighbours' states, so its weight in the filled states can be too high."], "values": {"filled_shells": {"Pd 4d": {"electrons_per_atom": 9.8, "centre_eV": -2.23, "lower_mark_eV": -2.5, "upper_mark_eV": -1.7}, "N 2p": {"electrons_per_atom": 4.8, "centre_eV": -1.02, "lower_mark_eV": -2.0, "upper_mark_eV": -0.5}}, "shares_within_0.3_eV_of_the_valence_band_top_percent": {"Ca 3d": 33, "N 2p": 17, "Pd 4d": 11, "the rest": 38}, "shares_within_0.3_eV_of_the_conduction_band_bottom_percent": {"Ca 3d": 34, "N 2p": 20, "Pd 4d": 2, "the rest": 44}, "shares_of_the_highest_filled_state_percent": {"Ca 3d": 32, "Pd 4d": 15, "N 2p": 7, "the rest": 46}, "shares_of_the_lowest_empty_state_percent": {"Ca 3d": 35, "N 2p": 20, "Pd 4d": 2, "the rest": 43}}, "structure": {"cell": {"a": 3.675, "b": 12.082, "c": 12.311}, "sites": [["Ca", "4a", 0, 0, 0], ["Ca", "4c", 0, 0.4398, 0.25], ["Ca", "8f", 0, 0.2617, 0.5999], ["Pd", "4c", 0, 0.1223, 0.25], ["N", "8f", 0, 0.3637, 0.0697]], "relaxed_in": "r²SCAN", "starting_structure": "a calculated one from the Alexandria database"}, "ground_state": {"method": "r²SCAN", "program": "our DFT code", "energy_above_hull_meV_per_atom": 66, "magnetic_order": "none"}, "notes_on_the_results": {"notes": ["The rest of the states lies in shells that aren't named, such as most elements' outer s, or in no orbital, as between the atoms. At the conduction-band bottom and highest filled state it is so large that the named shells are a poor description. Most metals' empty p shells aren't projected on, so their neighbours' counts and shares take in part of that weight.", "The remaining notes are on the crystal's structure and ground state.", "At its size, the gap in r²SCAN is typically 20 to 40% too narrow, by our tests, and can be under half the real one."]}, "run_times": {"this_property": ["Our DFT code, r²SCAN single point with density of states, 2 runs (14 atoms, 192 k-points, 1,280-point k-mesh for the density of states): 32 to 41 s each on 16 vCPUs (AMD EPYC).", "Of these, the runs added for the analysis of the shells (methods run: r²SCAN) used 8.5 vCPU-minutes.", "Of these, the runs added for the analysis of the band edges (methods run: r²SCAN) used 11 vCPU-minutes.", "A calculation may also rest on runs that weren't added for it."]}}